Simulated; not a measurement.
{"formula": "SrAu2Bi", "space_group": "Fm-3m", "property": "optical response and colour of a metal", "method": {"name": "r²SCAN+rVV10", "program": "dft", "known_error": "In our tests on 21 metals, its reflectance near 633 nm missed the measured one by 4 percentage points in the median, but by 19 to 28 in copper, TiN and AuAl₂, and in an earlier test by 38 in VN."}, "notes": ["The spectrum is that of independent particles, without local fields or spin–orbit coupling. The free electrons' damping isn't calculated, but taken as 0.1 eV. The transitions between bands are smeared by 0.1 eV, and their lifetimes, which would smooth peaks and dips, are left out.", "A reflectance is a flat surface's at normal incidence, and the colour is that of its mirror reflection in daylight. They and ε are means over polarisations. The film is free-standing and has that mean ε, and the sunlight is AM1.5G. The sphere is far smaller than the wavelength, and a value for a range is a mean over photon energy. The dip is the lowest clear local minimum from 390 to 750 nm, and its place is only rough.", "r²SCAN+rVV10 puts the filled d bands of Au too high, so any transitions from them begin too low, in a true metal by some tenths of an eV.", "The lowest plasmon is taken as the first energy at which ε₁ rises through zero with an ε₂ under 2, or under 5 if that zero is sharp. The strongest peak of energy loss can lie far higher."], "structure": {"cell": {"a": 7.306}, "sites": [["Sr", "4a", 0, 0, 0], ["Au", "8c", 0.25, 0.25, 0.25], ["Bi", "4b", 0.5, 0.5, 0.5]], "relaxed_in": "r²SCAN+rVV10", "starting_structure": "a calculated one from the Alexandria database"}, "values": {"unscreened_plasma_energy_of_free_electrons_eV": 6.06, "lowest_plasmon_eV": 7.83, "interband_onset_eV": null, "reflectance_percent": {"450 nm": 55, "550 nm": 55, "633 nm": 69, "650 nm": 71}, "permittivity_at_633_nm": {"ε1": -11, "ε2": 11}, "dip_in_reflectance": {"wavelength_nm": 510, "reflectance_percent": 48}, "interband_ε2": {"0.5 eV": 42, "0.75 eV": 30, "1 eV": 37, "1.25 eV": 30, "1.5 eV": 20, "2 eV": 9.7, "3 eV": 7.5, "5 eV": 6.7}, "plasmonic_quality_−ε1/ε2_at_633_nm": 1.0, "colour_CIELAB": {"L*": 80, "a*": 11, "b*": 3, "C*": 11}, "sunlight_absorbed_by_an_opaque_piece_percent": 32, "daylight_through_a_10_nm_film_percent": 39, "absorption_of_a_small_sphere_in_water_um2_per_um3": {"400 to 700 nm": 25, "700 to 1350 nm": 4.1}, "mean_interband_ε2_from_800_to_2500_nm": 31}, "ground_state": {"method": "r²SCAN+rVV10", "program": "dft", "energy_above_hull_meV_per_atom": 133, "magnetic_order": "none"}, "notes_on_the_results": {"notes": ["The mean ε₁ first rises through zero at 3.94 eV, but with an ε₂ of 5.6 that is too damped to count as a plasmon. The lowest zero that is sharp, or has little loss, is the plasmon at 7.83 eV.", "Up to 8 eV, the mean ε₂ of the transitions between bands has local peaks of 40 at 1.1 eV, 12 at 2.6 eV and 7.6 at 4.6 eV. It is already over 1 at 0.3 eV, the lowest energy that is looked at, so no onset is given. A clear window, in which it stays under 1 just above the plasmon, is looked for only where the plasmon lies under 5 eV.", "Between 0.5 and 5 eV, a small sphere of it in water absorbs with its most prominent peak at 3.72 eV, where its cross-section for each volume is 65 μm² per μm³ and ε is −1.6 + 5.5i. The sphere's plasmon needs ε₁ near −3.5 and a small ε₂."]}, "run_times": {"this_property": ["r²SCAN+rVV10 single point with independent-particle optics (4 atoms, 9×9×9 k-mesh, 65 bands, k·p interpolation between the k-points): 28 s on 4 vCPUs (AMD EPYC)."]}}